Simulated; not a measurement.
{"material": "amorphous Ge₃₁As₁₉Se₅₀", "nominal_atomic_percent": {"As": 19.0, "Ge": 31.0, "Se": 50.0}, "how_its_cells_were_made": "A learned potential (a NEP) cooled 6 melts of about 100 atoms (starting temperature 1200 K) at 0.7 K/ps, under 0.3 GPa, and another, PET-MAD, annealed them. VASP, in r²SCAN+rVV10 without spin, then relaxed each glass's atoms and volume at 0 K. The melts were cooled under a load, which was chosen to bring six trial glasses near their measured densities. So fast a quench leaves more disorder than a real glass has, and the composition may really crystallise or unmix.", "cell": "Number 1 of 6. One cell's values scatter about the glass's.", "atoms_in_the_cell": {"As": 18, "Ge": 30, "Se": 48}, "structure": {"method": "A learned potential's quench, last relaxed in r²SCAN+rVV10 by our DFT code.", "cubic_cell_side_angstrom": 13.895, "positions_angstrom": {"As": [[13.54, 2.79, 0.56], [9.59, 0.84, 2.12], [12.97, 13.52, 13.04], [11.6, 1.2, 11.65], [6.06, 11.61, 11.61], [4.56, 10.38, 13.18], [3.83, 11.18, 2.59], [7.49, 8.23, 12.78], [7.57, 6.03, 4.19], [13.09, 1.73, 4.98], [11.05, 10.4, 11.15], [2.3, 3.18, 11.54], [6.96, 9.48, 10.71], [12.19, 13.81, 6.46], [1.53, 1.6, 13.35], [11.4, 11.63, 13.32], [8.56, 7.64, 2.67], [13.03, 9.74, 9.86]], "Ge": [[6.92, 9.97, 0.58], [9.61, 4.74, 10.77], [9.39, 1.68, 12.67], [4.55, 7.15, 9.29], [5.1, 12.1, 9.33], [8.43, 13.01, 0.73], [12.91, 4.76, 3.59], [8.07, 2.91, 5.44], [2.27, 9.36, 3.17], [9.25, 13.55, 4.34], [2.98, 4.24, 1.0], [1.32, 10.21, 0.02], [1.57, 5.52, 8.44], [1.51, 9.31, 6.44], [11.53, 7.47, 4.92], [8.14, 6.2, 7.74], [4.95, 4.98, 6.49], [12.35, 3.44, 12.37], [6.23, 4.6, 2.71], [1.08, 12.44, 4.55], [2.41, 12.59, 11.6], [1.03, 2.53, 6.48], [9.02, 10.32, 9.66], [2.67, 0.95, 8.73], [9.49, 4.51, 4.21], [13.75, 4.6, 10.61], [12.35, 7.54, 10.7], [7.28, 12.41, 7.19], [11.74, 10.09, 7.6], [7.32, 1.71, 1.81]], "Se": [[3.65, 4.8, 12.67], [6.39, 8.6, 2.52], [8.96, 2.52, 10.31], [9.73, 8.64, 8.2], [5.86, 10.56, 7.67], [13.01, 8.04, 6.75], [12.91, 9.91, 0.21], [2.7, 12.37, 9.02], [11.27, 12.35, 4.76], [8.86, 10.94, 1.7], [2.28, 10.0, 11.74], [11.58, 5.57, 9.4], [0.34, 0.47, 3.34], [6.16, 2.39, 3.91], [0.66, 4.91, 1.15], [6.99, 3.69, 7.4], [10.74, 3.96, 2.35], [2.09, 8.23, 1.1], [0.07, 12.96, 10.95], [9.5, 8.71, 4.72], [7.74, 6.07, 10.19], [3.97, 1.6, 10.6], [10.37, 4.87, 13.0], [11.12, 5.21, 5.8], [5.07, 8.03, 12.85], [3.46, 12.44, 4.56], [7.35, 12.17, 4.82], [4.02, 5.44, 2.75], [9.29, 12.39, 8.51], [9.23, 1.06, 6.3], [3.95, 4.69, 8.8], [2.2, 7.99, 8.52], [0.48, 1.9, 8.76], [2.85, 7.92, 4.91], [10.57, 8.29, 12.14], [6.14, 13.76, 0.94], [0.22, 6.66, 11.92], [1.23, 4.84, 6.04], [7.05, 3.76, 0.63], [3.13, 1.9, 1.17], [12.66, 7.18, 2.93], [3.24, 1.53, 6.52], [8.91, 13.1, 12.32], [6.04, 0.2, 8.4], [0.19, 10.38, 3.75], [0.28, 12.54, 6.79], [5.9, 7.25, 7.14], [2.17, 12.21, 1.11]]}}, "density": {"method": "The volume that VASP's r²SCAN+rVV10 gave after the learned potential's quench.", "known_error": "It was about 4% under the measured density in 32 chalcogenide glasses and films.", "g_per_cm3": 4.53}, "thermal_conductivity": {"method": "Calculated by the harmonic theory of Allen and Feldman, in r²SCAN+rVV10 without spin, by our plane-wave PAW DFT code. That relaxed the cell's atoms again at its volume, to 0.003 eV/Å, and found its force constants by perturbation theory, at 300 eV and Γ. They were interpolated to 4×4×4 wavevectors, with the long-ranged forces of the Born charges. A mode's diffusivity sums its couplings to the others by the heat flux, and we gave that sum's delta function a Gaussian's standard deviation of 0.44 meV, which is four spacings of the lower half of the modes. The modes have Bose–Einstein statistics, and the structure is frozen at every temperature. Anharmonicity, the long free paths of sound waves, any electrons' heat and a film's interfaces are left out.", "known_error": "It usually reads low, and it failed its check on changes. For about 35 chalcogenide glasses and films at room temperature, it gave a median of about 0.75 of the measured value, and 0.6 to 1.15 for eight in ten. Most bulk selenides read about 0.7, as did Ge₂Sb₂Te₅, the best-measured film, while one laboratory's films and two Te-rich glasses mostly read high. It followed the changes among bulk Ge–Ga–Se glasses, but among like tellurides it did worse than assuming none. Other temperatures are unchecked, and many such glasses soften or crystallise below 600 K.", "at_300_k_w_per_m_k": 0.165, "along_x_y_and_z_at_300_k_w_per_m_k": [0.179, 0.161, 0.155], "by_temperature_w_per_m_k": {"100 K": 0.148, "150 K": 0.157, "200 K": 0.162, "250 K": 0.164, "300 K": 0.165, "400 K": 0.166, "500 K": 0.167, "600 K": 0.167}}, "dielectric_response": {"method": "Perturbation theory in r²SCAN+rVV10 by our DFT code, on one shifted k-point, with the ions' part from the harmonic modes at Γ. One soft mode can dominate that part in a cell.", "known_error": "These weren't checked against measurements, and defect levels in a quenched cell's gap can inflate them. In 99 chalcogenide cells the electronic constant was a median 6% above that of a method in VASP, and the static one 9%. In this cell, the program warned that the k-points may be too few for this response.", "electronic_dielectric_constant": 9.45, "static_dielectric_constant": 18.7, "mean_born_charges_e": {"As": 0.56, "Ge": 2.21, "Se": -1.59}}, "run_times": ["r²SCAN+rVV10 relaxation, perturbation theory with a field and Allen–Feldman sums in our DFT code (96 atoms): 1,005 s on 16 vCPUs (AMD EPYC)."]}